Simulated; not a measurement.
{"formula": "OsTc2O8", "space_group": "P-3m1", "property": "spin–orbit splittings at the band edges", "method": {"name": "r²SCAN with spin–orbit coupling", "program": "dft", "known_error": "In our tests on 11 semiconductors with no atom heavier than tellurium, r²SCAN's split-off energies were typically 5% under the measured ones (in Carrier and Wei, arXiv:cond-mat/0403409), while its gaps are usually too narrow, and its spin splittings have had only one test against measurement (Sakano et al., arXiv:1205.3005)."}, "notes": ["The bands, and so the gap, were made self-consistent with spin–orbit coupling, with no atom moved.", "The crystal has an inversion, which with time reversal keeps every level twofold, so no band's spins are split."], "caution": "The crystal's structure or ground state is in some doubt; see the notes after the results.", "values": {"r²SCAN_gap_without_the_coupling_eV": 0.32, "r²SCAN_gap_with_the_coupling_eV": 0.29, "valence_top_at": "L", "conduction_bottom_at": "L", "valence_spin_splitting_meV": 0, "valence_spin_splitting_coefficient_α_eV_Å": 0, "conduction_spin_splitting_meV": 0, "conduction_spin_splitting_coefficient_α_eV_Å": 0}, "structure": {"cell": {"a": 5.671, "c": 5.562}, "sites": [["Os", "1a", 0, 0, 0], ["Tc", "2d", "1/3", "2/3", 0.299], ["O", "2d", "1/3", "2/3", 0.6053], ["O", "6i", 0.1639, 0.8361, 0.1976]], "relaxed_in": "r²SCAN+rVV10", "starting_structure": "a calculated one from the Alexandria database"}, "ground_state": {"method": "r²SCAN+rVV10", "program": "dft", "energy_above_hull_meV_per_atom": 92, "magnetic_order": "none"}, "notes_on_the_results": {"notes": ["Without the coupling, neither edge is a threefold level that lies clear of the other bands, so no split-off energy is given.", "The remaining notes are on the crystal's structure and ground state.", "In r²SCAN+rVV10, a gap as narrow as this crystal's is often half the real one, or less."]}, "run_times": {"this_property": ["r²SCAN single point, 2 runs (11 atoms): 6 s (4×4×4 k-mesh) and 10 s (336 k-points) on 4 vCPUs (Intel Xeon).", "r²SCAN single point with band energies (11 atoms, 180 k-points, bands at 115 k-points): 8 s on 16 vCPUs (Intel Xeon).", "r²SCAN single point with band energies (11 atoms, 180 k-points, bands at 42 k-points): 11 s on 4 vCPUs (Intel Xeon).", "r²SCAN+SOC single point with band energies (11 atoms, 5×5×5 k-mesh, with a search for the band edges over many further k-points): 12 s on 16 vCPUs (Intel Xeon).", "Together these used 7.1 vCPU-minutes."]}}